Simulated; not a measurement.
{"formula": "MnV3S6", "space_group": "P6_322", "property": "magnetic moments under pressure", "method": {"name": "r²SCAN, from cells of slightly less and more volume with the shape and atoms relaxed, at 0 K", "program": "dft", "known_error": "In our tests of r²SCAN on three strongly magnetic metals, the net moment's fall with pressure was within 12% of the measured one in two of them, but three times too small in YFe₂, and in 29 crystals whose d ln m/d ln V was 1 or more, another meta-GGA found no magnetic order in half, and typically differed by a factor of two in the rest."}, "notes": ["The remaining notes are on the crystal's structure and ground state.", "Without a U, r²SCAN can turn an insulating sulfide or selenide with moments into a metal, as r²SCAN did GaV₄S₈ in our tests, though most such metals had no gap in HSE06 either.", "r²SCAN can give a metal moments that are too large, or that the real one lacks, and can choose the wrong order."], "caution": "The crystal's structure or ground state is in some doubt; see the notes after the results.", "structure": {"cell": {"a": 5.626, "c": 12.377}, "sites": [["Mn", "2c", "1/3", "2/3", 0.25], ["V", "2a", 0, 0, 0], ["V", "4f", "1/3", "2/3", 0.5006], ["S", "12i", 0.0013, 0.333, 0.6178]], "relaxed_in": "r²SCAN", "starting_structure": "a guess, made by putting other elements into another crystal's structure, and relaxing or resizing it with learned potentials"}, "values": {"log_moment_slope_with_log_volume": 1.68, "hydrostatic_bulk_modulus_GPa": 57.3}, "ground_state": {"method": "r²SCAN", "program": "dft", "energy_above_hull_meV_per_atom": 39, "magnetic_order": "antiferromagnetic"}, "notes_on_the_results": {"notes": ["With 2% less and more volume (steps of 0.02 in ln V), and the shape and atoms relaxed, in the same magnetic order, the pressure changes by +1.19 and −1.10 GPa, which is a bulk modulus of 57.3 GPa. Each 1% of volume changes a by 0.24% and c by 0.52%.", "The integral of the spin density's size, which is 0.81 μB per atom, changes by −3.49% when squeezed and by +3.23% when stretched, so d ln m/d ln V is 1.68.", "The remaining notes are on the crystal's structure and ground state.", "In its magnetic order, a distortion shifts atoms by up to 0.01 Å, which is averaged out in the structure that is given."]}, "run_times": {"this_property": ["r²SCAN relaxation in a fixed cell, 6 runs (40 atoms, 144 k-points, spin-polarised): from 66 s (1 step) to 3.6 min (5 steps) on 16 vCPUs (AMD EPYC), summing to 11 min."]}}